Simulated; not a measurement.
{"formula": "Zr4C2BiSb", "space_group": "P-6m2", "property": "plasma frequency and Fermi velocity", "method": {"name": "r²SCAN", "program": "The DFT code and BoltzTraP2 26.3.1", "known_error": "In our tests on 28 metals, its plasma frequencies missed the measured ones by 13% in the median and were mostly too high, most of all in the magnets Fe and FeSn, at 1.7 and 2.6 times the measured."}, "notes": ["BoltzTraP2 interpolated the bands from 280 irreducible k-points. The sums over the Fermi surface are at 300 K, without spin–orbit coupling. The plasma frequency is Drude's, unscreened. All electrons are taken to have one mean free path λ, which isn't calculated. Correlations that make electrons heavier are left out."], "values": {"plasma_frequency_eV": 4.88, "rms_fermi_velocity_1e5_m_per_s": 5.93, "resistivity_times_mean_free_path_1e-16_ohm_m2": 13.0, "lowest_plasma_frequency_eV": 2.98, "highest_plasma_frequency_eV": 5.6, "resistivity_times_mean_free_path_along_best_axis_1e-16_ohm_m2": 9.84, "resistivity_times_mean_free_path_along_worst_axis_1e-16_ohm_m2": 35.3}, "structure": {"cell": {"a": 3.469, "c": 14.148}, "sites": [["Zr", "2g", 0, 0, 0.3412], ["Zr", "2h", "1/3", "2/3", 0.1705], ["C", "2i", "2/3", "1/3", 0.2546], ["Bi", "1a", 0, 0, 0], ["Sb", "1d", "1/3", "2/3", 0.5]], "relaxed_in": "r²SCAN", "starting_structure": "a calculated one from the Open Quantum Materials Database"}, "ground_state": {"method": "r²SCAN", "program": "dft", "energy_above_hull_meV_per_atom": 26, "magnetic_order": "none"}, "notes_on_the_results": {"notes": ["The plasma frequency is 5.60 eV in the ab plane and 2.98 along c, with a root mean square of 4.88. On their own k-mesh, these sums have 0.48 states per eV and atom at the Fermi level.", "The resistivity times λ is 9.84 × 10⁻¹⁶ Ω m² in the ab plane and 35.3 along c, with a harmonic mean of 13.0."]}, "run_times": {"this_property": ["r²SCAN single point with band energies, 2 runs (8 atoms, 363 k-points): 18 s (bands at 63 k-points) and 28 s (bands at 120 k-points) on 4 vCPUs (AMD EPYC).", "r²SCAN single point with band energies, 3 runs (8 atoms, 363 k-points): from 9 s (bands at 280 k-points) to 17 s (bands at 320 k-points) on 16 vCPUs (AMD EPYC), summing to 41 s.", "BoltzTraP2, band interpolation and Boltzmann transport, 3 runs (8 atoms, 8 bands): from 8 s (120 irreducible k-points) to 10 s (63 irreducible k-points) on 4 vCPUs (Intel Xeon), summing to 26 s.", "Together these used 16 vCPU-minutes."]}}